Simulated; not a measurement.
{"material": "amorphous SiO₂/largely crystalline HfO₂ with an oxide layer of 75% Ti and 25% Mg", "family": "dipole layers between amorphous silica and largely crystalline hafnia", "design": {"dopant": "Mg", "codopant": "Ti", "share": 75}, "added_cations_1e14_per_cm2": {"Mg": 1.81, "Ti": 5.44}, "method": "Learned potentials made this structure. NEP89 quenched the two films, and PET-MAD relaxed them, and then, with every mass set to 25 u, melted the middle of the stack at 5000 K, held it at 3200 K for 4.5 ps, cooled it to 1400 K in 9 ps and then to 100 K, and relaxed it. r²SCAN at 500 eV (PAW, Γ point, dipole correction) then relaxed it for up to 12 steps, towards 0.12 eV/Å. Atoms tagged 0 stayed where the potentials put them, and those tagged 2 moved as one body. The undoped stacks' and crystalline oxides' values were calculated beforehand in the DFT code, with the same PAW files. A threshold shift is the vacuum step of a blank, which is the same stack with a layer of HfO₂, less this stack's.", "check_against_measurements": "This method missed its check: for six elements, differences between mean shifts were 0.32 V off, where 0.25 was allowed and predicting no change gives 0.44. That supports a large change's direction, and not its size. The other quantities are unchecked. Measured with Ti alone, in other stacks: about +0.25 V for 1 nm of its oxide (Maeng et al., Applied Physics Letters 96, 082905, 2010).", "limits": "There is no silicon channel, gate metal or fixed charge, and the layer was put at the interface by hand. The potentials have no explicit long-range electrostatics. PET-MAD's energies favour large dipoles more than r²SCAN's do, so it probably exaggerates differences between layers. The slab's free faces can set its gap. The melt's height is fixed by an assumed volume for each oxide, which the added thickness mostly repeats.", "note": "This is one small glass. Its step scatters from glass to glass by 0.6 to 1.2 V, depending on the layer, so only the mean of many is a prediction. A state's shares are as the DFT code divides it among the atoms, and another division would give other shares.", "zero_of_the_shifts": "The blank only adds HfO₂ to HfO₂, which should shift nothing, yet its vacuum step lies 0.26 ± 0.05 V from that of the stack with no layer, for an unknown cause. So the zero of these shifts is unsure by about that much, and those from the blank were mostly more negative than the measured ones. This layer's mean shift is negative from the blank and positive from the stack with no layer, so the calculation doesn't show which way it moves a threshold.", "threshold_shift_of_all_cells_V": {"mean": -0.209, "standard_error": 0.064, "cells": 125, "mean_from_the_stack_with_no_layer": 0.057}, "r2SCAN": {"vacuum_step_hafnia_less_silica_eV": -0.69, "slab_gap_eV": 2.924, "highest_filled_state_shares": {"Si": 0.0, "O": 0.95, "Hf": 0.05, "Ti": 0.0, "Mg": 0.0}, "lowest_empty_state_shares": {"Si": 0.02, "O": 0.24, "Hf": 0.0, "Ti": 0.73, "Mg": 0.01}, "threshold_shift_V": -1.452, "largest_force_left_eV_per_angstrom": 0.086, "dopants": {"Mg": {"effective_coordination_number": 3.53, "oxygen_bond_angstrom": 2.001, "share_of_its_oxygens_on_Si": 0.29, "share_of_its_oxygens_on_Hf": 0.43}, "Ti": {"effective_coordination_number": 4.08, "oxygen_bond_angstrom": 1.849, "share_of_its_oxygens_on_Si": 0.52, "share_of_its_oxygens_on_Hf": 0.39}}, "Si_O_Si_bridges": 39, "oxygens_on_one_Si": 18, "O_O_bonds": 0}, "structure_from_the_learned_potentials": {"cell_angstrom": [10.5, 10.5, 29.0], "elements": "Si Si O O O Si O Si Si O O Si O O Si O O O O O O Si O O Si Si Si Si O O O Si O O O O Si O Si O O O O O Si O O O Si O O Si O Si O O Si O O O Si O Si O O O O O Si O Si O Hf O Hf O O O O O O O O O Hf Hf Hf Hf O O O O O O O Hf Hf Hf O O O O O Hf Hf O O O O Hf O Hf O O O Hf O Hf Hf O Hf O O Hf O O O O Hf Hf Hf O Hf O O O O O Hf O Hf O O O O Ti O O Mg O Ti Mg Ti Ti O Ti O O Ti O O O O O O O", "tags": "1101001110111000010010110100001001100010000000110111110001011111001110111111111111212121212221121122212222212222121221221212122121211121211112221111111111111111111111", "positions_angstrom": [[8.077, 6.57, 12.483], [5.6, 7.459, 9.614], [6.332, 1.3, 5.322], [9.675, 2.853, 16.008], [5.314, 8.679, 8.529], [4.929, 1.329, 6.175], [0.887, 10.123, 18.094], [8.637, 4.296, 10.594], [10.268, 2.713, 12.373], [9.841, 3.925, 7.049], [5.525, 3.468, 13.602], [6.539, 3.335, 14.889], [2.081, 5.142, 9.96], [1.359, 10.039, 5.568], [8.41, 9.022, 7.516], [3.289, 8.158, 5.748], [5.456, 6.79, 6.545], [7.748, 5.276, 11.555], [3.045, 9.826, 7.761], [9.927, 9.384, 7.087], [4.4, 6.468, 10.109], [8.284, 3.799, 7.51], [2.676, 10.141, 12.257], [7.008, 1.765, 14.787], [10.483, 0.13, 6.213], [8.77, 9.194, 10.646], [7.74, 1.018, 6.096], [6.879, 6.454, 7.239], [4.402, 2.863, 6.255], [0.426, 1.409, 7.084], [1.083, 3.193, 11.542], [3.821, 6.833, 6.528], [3.861, 0.31, 5.485], [4.167, 1.428, 14.496], [10.2, 3.693, 13.63], [8.003, 7.577, 6.911], [0.567, 2.962, 7.475], [3.082, 6.84, 8.006], [0.888, 4.092, 10.213], [7.867, 2.301, 7.082], [8.279, 9.181, 9.108], [9.19, 0.723, 5.342], [6.716, 6.516, 8.859], [3.444, 5.372, 5.901], [4.472, 10.071, 8.534], [1.948, 3.514, 6.9], [3.834, 2.034, 11.96], [4.169, 0.073, 10.068], [2.856, 9.693, 6.131], [9.394, 6.52, 13.388], [10.074, 5.039, 10.386], [3.338, 5.732, 9.161], [5.888, 8.223, 10.983], [0.095, 1.59, 16.504], [8.104, 3.951, 9.102], [0.556, 2.949, 9.093], [3.469, 4.04, 6.851], [10.344, 9.514, 10.852], [7.447, 10.14, 6.878], [6.123, 7.752, 16.076], [4.088, 2.725, 13.427], [5.375, 0.09, 12.467], [9.432, 4.069, 14.995], [10.072, 5.41, 15.634], [3.98, 4.497, 8.356], [5.157, 0.792, 7.709], [1.811, 6.783, 14.495], [7.794, 10.208, 11.441], [3.992, 0.443, 11.637], [7.414, 4.981, 6.814], [5.595, 7.357, 14.628], [6.788, 7.099, 13.39], [7.674, 6.707, 19.515], [0.726, 7.585, 17.974], [7.669, 1.253, 19.573], [3.989, 10.125, 18.069], [9.62, 8.207, 15.889], [5.849, 3.655, 16.289], [9.494, 7.853, 19.916], [5.487, 10.398, 16.195], [2.453, 10.459, 19.94], [9.275, 0.067, 19.337], [2.396, 9.547, 23.67], [5.871, 7.875, 19.904], [2.394, 2.863, 22.144], [2.354, 3.814, 18.277], [5.894, 8.112, 22.15], [9.67, 8.985, 17.902], [4.144, 6.709, 21.664], [5.79, 2.567, 19.898], [9.396, 9.544, 23.675], [7.644, 9.231, 21.857], [2.394, 1.487, 23.617], [6.072, 5.39, 19.767], [1.499, 1.381, 15.735], [4.146, 0.198, 23.242], [2.423, 8.854, 18.353], [0.706, 1.019, 19.614], [2.395, 6.738, 23.62], [0.644, 9.231, 21.854], [0.647, 6.71, 21.663], [7.719, 8.282, 18.099], [0.644, 3.981, 21.852], [5.894, 2.864, 22.144], [7.646, 0.197, 23.243], [2.392, 4.296, 23.671], [7.643, 6.711, 21.664], [9.297, 5.309, 20.018], [4.143, 1.46, 21.66], [7.645, 5.447, 23.243], [0.647, 1.459, 21.659], [9.395, 2.863, 22.144], [0.558, 2.216, 17.975], [5.896, 4.292, 23.673], [6.133, 0.094, 19.093], [4.144, 5.447, 23.245], [7.646, 1.459, 21.66], [5.737, 8.852, 17.789], [0.645, 5.447, 23.242], [9.395, 6.734, 23.617], [3.332, 0.68, 16.265], [4.145, 3.981, 21.856], [2.378, 7.758, 20.043], [9.395, 8.113, 22.148], [4.105, 7.556, 18.007], [4.148, 9.234, 21.853], [9.395, 1.483, 23.613], [9.479, 2.62, 20.066], [2.396, 8.114, 22.147], [4.128, 1.11, 19.511], [0.646, 0.198, 23.24], [3.555, 2.071, 17.785], [4.215, 6.288, 19.579], [9.581, 0.302, 16.448], [5.894, 9.541, 23.678], [4.235, 4.626, 18.321], [9.395, 4.294, 23.671], [0.404, 9.076, 13.681], [6.167, 3.956, 18.261], [7.82, 2.659, 18.187], [0.609, 6.352, 19.592], [5.896, 1.481, 23.612], [7.645, 3.981, 21.854], [5.892, 6.732, 23.619], [4.808, 8.603, 13.911], [5.968, 0.321, 14.552], [10.434, 1.16, 12.812], [2.955, 3.822, 13.727], [2.812, 8.545, 14.312], [2.672, 9.327, 16.069], [0.782, 10.114, 12.32], [9.237, 9.829, 14.795], [9.293, 4.0, 18.704], [6.592, 9.15, 12.363], [2.436, 4.565, 16.358], [2.93, 5.273, 14.864], [4.565, 6.099, 14.719], [0.426, 4.726, 18.257], [10.425, 6.982, 14.827], [8.943, 2.923, 11.428], [7.386, 9.706, 14.052], [2.354, 2.531, 19.989], [2.367, 5.287, 19.737], [7.854, 4.269, 14.662], [8.376, 7.816, 11.463], [7.866, 5.174, 18.031]]}, "structure_after_r2SCAN": {"cell_angstrom": [10.5, 10.5, 29.0], "elements": "Si Si O O O Si O Si Si O O Si O O Si O O O O O O Si O O Si Si Si Si O O O Si O O O O Si O Si O O O O O Si O O O Si O O Si O Si O O Si O O O Si O Si O O O O O Si O Si O Hf O Hf O O O O O O O O O Hf Hf Hf Hf O O O O O O O Hf Hf Hf O O O O O Hf Hf O O O O Hf O Hf O O O Hf O Hf Hf O Hf O O Hf O O O O Hf Hf Hf O Hf O O O O O Hf O Hf O O O O Ti O O Mg O Ti Mg Ti Ti O Ti O O Ti O O O O O O O", "tags": "1101001110111000010010110100001001100010000000110111110001011111001110111111111111212121212221121122212222212222121221221212122121211121211112221111111111111111111111", "positions_angstrom": [[8.192, 6.584, 12.45], [5.621, 7.468, 9.619], [6.332, 1.3, 5.322], [9.798, 2.834, 15.943], [5.314, 8.679, 8.529], [4.929, 1.329, 6.175], [1.033, 10.09, 18.005], [8.675, 4.307, 10.578], [10.359, 2.725, 12.34], [9.841, 3.925, 7.049], [5.665, 3.465, 13.508], [6.678, 3.34, 14.8], [2.094, 5.174, 9.947], [1.359, 10.039, 5.568], [8.41, 9.022, 7.516], [3.289, 8.158, 5.748], [5.456, 6.79, 6.545], [7.805, 5.314, 11.516], [3.045, 9.826, 7.761], [9.927, 9.384, 7.087], [4.41, 6.486, 10.111], [8.284, 3.799, 7.51], [2.784, 10.105, 12.266], [7.167, 1.779, 14.708], [10.483, 0.13, 6.213], [8.842, 9.227, 10.619], [7.74, 1.018, 6.096], [6.879, 6.454, 7.239], [4.402, 2.863, 6.255], [0.426, 1.409, 7.084], [1.162, 3.211, 11.499], [3.821, 6.833, 6.528], [3.861, 0.31, 5.485], [4.32, 1.443, 14.441], [10.344, 3.707, 13.593], [8.003, 7.577, 6.911], [0.567, 2.962, 7.475], [3.082, 6.84, 8.006], [0.916, 4.108, 10.187], [7.867, 2.301, 7.082], [8.279, 9.181, 9.108], [9.19, 0.723, 5.342], [6.716, 6.516, 8.859], [3.444, 5.372, 5.901], [4.472, 10.071, 8.534], [1.948, 3.514, 6.9], [3.927, 2.019, 11.923], [4.196, 0.065, 10.062], [2.856, 9.693, 6.131], [9.527, 6.498, 13.322], [10.105, 5.056, 10.341], [3.359, 5.744, 9.161], [5.972, 8.204, 10.977], [0.235, 1.568, 16.408], [8.104, 3.951, 9.102], [0.556, 2.949, 9.093], [3.469, 4.04, 6.851], [10.419, 9.56, 10.77], [7.447, 10.14, 6.878], [6.267, 7.725, 16.017], [4.218, 2.732, 13.37], [5.481, 0.083, 12.429], [9.557, 4.06, 14.946], [10.197, 5.394, 15.596], [3.98, 4.497, 8.356], [5.157, 0.792, 7.709], [1.924, 6.792, 14.396], [7.871, 10.239, 11.411], [4.082, 0.425, 11.636], [7.414, 4.981, 6.814], [5.725, 7.346, 14.575], [6.918, 7.103, 13.36], [7.825, 6.669, 19.414], [0.886, 7.547, 17.872], [7.812, 1.225, 19.477], [4.133, 10.102, 17.961], [9.764, 8.194, 15.806], [5.984, 3.656, 16.196], [9.658, 7.814, 19.807], [5.645, 10.387, 16.122], [2.611, 10.425, 19.836], [9.418, 0.042, 19.233], [2.554, 9.5, 23.568], [6.021, 7.838, 19.798], [2.552, 2.816, 22.043], [2.512, 3.789, 18.19], [6.051, 8.065, 22.048], [9.82, 8.948, 17.832], [4.302, 6.661, 21.562], [5.943, 2.532, 19.797], [9.553, 9.496, 23.573], [7.801, 9.183, 21.756], [2.551, 1.44, 23.515], [6.23, 5.359, 19.671], [1.632, 1.364, 15.62], [4.304, 0.15, 23.14], [2.572, 8.822, 18.263], [0.858, 0.985, 19.517], [2.552, 6.69, 23.518], [0.802, 9.183, 21.752], [0.805, 6.662, 21.561], [7.87, 8.27, 18.022], [0.802, 3.933, 21.75], [6.052, 2.816, 22.043], [7.803, 0.149, 23.141], [2.55, 4.248, 23.569], [7.8, 6.663, 21.562], [9.447, 5.275, 19.935], [4.301, 1.412, 21.559], [7.802, 5.4, 23.141], [0.804, 1.411, 21.557], [9.552, 2.815, 22.042], [0.716, 2.174, 17.875], [6.053, 4.244, 23.572], [6.275, 0.066, 19.005], [4.302, 5.4, 23.144], [7.803, 1.411, 21.558], [5.878, 8.821, 17.724], [0.803, 5.399, 23.14], [9.553, 6.686, 23.516], [3.457, 0.658, 16.178], [4.302, 3.934, 21.755], [2.527, 7.712, 19.943], [9.552, 8.065, 22.047], [4.25, 7.526, 17.921], [4.305, 9.186, 21.751], [9.552, 1.435, 23.511], [9.639, 2.579, 19.962], [2.553, 8.066, 22.046], [4.277, 1.078, 19.411], [0.803, 0.15, 23.139], [3.696, 2.043, 17.68], [4.364, 6.25, 19.486], [9.723, 0.284, 16.356], [6.052, 9.494, 23.577], [4.387, 4.588, 18.246], [9.553, 4.246, 23.57], [0.472, 9.088, 13.567], [6.321, 3.93, 18.172], [7.968, 2.635, 18.095], [0.77, 6.316, 19.494], [6.053, 1.434, 23.51], [7.803, 3.934, 21.753], [6.049, 6.685, 23.518], [4.95, 8.594, 13.855], [6.115, 0.345, 14.501], [10.525, 1.169, 12.758], [3.082, 3.818, 13.67], [2.946, 8.539, 14.203], [2.81, 9.305, 15.968], [0.874, 10.132, 12.243], [9.372, 9.807, 14.715], [9.44, 3.975, 18.624], [6.703, 9.142, 12.342], [2.588, 4.601, 16.29], [3.045, 5.289, 14.781], [4.689, 6.095, 14.63], [0.576, 4.693, 18.17], [10.552, 6.95, 14.774], [9.017, 2.951, 11.424], [7.515, 9.699, 13.996], [2.507, 2.493, 19.884], [2.519, 5.246, 19.648], [7.99, 4.274, 14.58], [8.48, 7.856, 11.457], [8.023, 5.155, 17.931]]}, "run_times": ["melt and quench of 2 cells with the learned potential PET-MAD, 64 runs (166 atoms): 2,293 to 5,733 s each on 4 vCPUs (AMD EPYC, Intel Xeon).", "r²SCAN relaxation, 127 runs (166 atoms): 90 to 1,188 s each on 16 vCPUs (AMD EPYC, Intel Xeon).", "HSE06 single point, 4 runs (166 atoms): 429 to 590 s each on 16 vCPUs (AMD EPYC)."]}